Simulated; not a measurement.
{"material": "amorphous Ga₀.₉Si₀.₁O₁.₅₅ on monolayer MoTe₂", "family": "amorphous insulators on monolayer channels", "design": {"channel": "MoTe2", "host": "Ga", "guest": "Si", "share": 0.1, "nitrogen": 0}, "what": "one periodic stack of amorphous Ga₀.₉Si₀.₁O₁.₅₅ and monolayer MoTe₂, with two interfaces", "formula": "Ga60Mo12H8O108Si7Te24", "method": "A stack is periodic, with one perfect trigonal prismatic sheet of 12 formula units between the two faces of a film of the insulator. The film was melted and quenched alone by the learned potential PET-MAD, with every mass set to 25 u, and four hydrogens on each face, which extra anions balance (two H₂O in an oxide). Restraints kept it within 21 Å, the anions apart, and each hydrogen on an anion near its face. That potential, with D3's dispersion, laid the sheet on the film and set the stack's height. Then r²SCAN+rVV10 relaxed its atoms for up to about eight steps at Γ, and r²SCAN at one other k-point lined up the sheet and the film's middle by the potentials at their atoms. The insulator's edges are medians over 6 cells of the glass alone, which PET-MAD quenched and r²SCAN relaxed. They are from PBE0 with 1/ε∞ of exact exchange, in one snapshot of PET-MAD's zero-point and 300 K vibrations. The sheet is cut from the 2H crystal, as r²SCAN+rVV10 relaxes that. Its edges are the free sheet's in HSE06, each moved as spin–orbit coupling moves r²SCAN's. The code is our DFT code, but for the crystal, the spin–orbit shifts and the glass's ε∞, which are VASP's.", "check_against_measurements": {"summary": "This method failed its check, against 20 barriers for holes by photoemission on MoS₂ and WS₂ of one or more layers. A change of insulator was 1.31 eV off (root mean square), where 0.5 was allowed and predicting no change gives 1.28. The values were 1.0 eV off, and the worst, one each of TiO₂ and ZnO, 2.5 eV. Three changes of channel on silica were 0.95 eV off, against 0.57. Six conduction edges by internal photoemission were from 0.4 eV too low to 1.4 eV too high. These figures are from before hydrogen was tethered to the anions in the melt. The channel's gap, which the barrier for electrons subtracts, is unchecked, as are the density, the permittivity and the bonds.", "properties": {}}, "caveats": ["The barriers rest on the dipoles of the film's faces, which the potential and the assumed amount of hydrogen set, and the standard errors leave that out. The potential feels no long-range field, and nothing keeps a film unpolarised. So a stack's barriers are for the film's middle, between faces whose own can differ by 2 eV. An insulator that is grown on a sheet may meet it quite differently, and its screening of the sheet's gap isn't included.", "A stack has a gap if r²SCAN gives it over 0.3 eV at its one k-point. The others are averaged in, and the mean is unsound if they are the majority.", "By our own rule, a cell is partly crystallised if its cations' strongest Bragg peak is over half a perfect crystal's. Glassy ones have 0.15 to 0.4 of it, and some lie between.", "The hybrid's gaps of these glasses can miss those of real films by about 2 eV either way. Silica's is 9.9 eV against a measured 8.9 (Afanas'ev and Stesmans, 2000).", "The quick quench leaves defects in some films, such as molecules of water, or silicon with under four anions."], "this_stack": {"electron_barrier_ev": 0.367, "hole_barrier_ev": 3.424, "r2scan_gap_at_one_k_point_ev": 1.492}, "mean_of_all_stacks": {"electron_barrier_ev": -0.039, "hole_barrier_ev": 3.83, "percent_with_a_gap": 93.75}, "partly_crystallised": false, "strongest_bragg_peak_of_the_cations": 0.141, "closest_pair_across_without_hydrogen": {"atoms": "Te–O", "angstrom": 3.05}, "hydrogens_on_no_anion": 0, "oxygens_with_two_or_more_hydrogens": 0, "silicons_with_under_four_anions": 0, "quench_ps": 15.0, "structure_from_learned_potential": {"lattice_angstrom": [[12.271, 0.0, 0.0], [-6.135, 10.627, 0.0], [0.0, 0.0, 27.223]], "sites_fractional": [["Mo", 0.1512, 0.669, 0.0575], ["Te", 0.817, 0.3368, 0.9914], ["Te", 0.8192, 0.3363, 0.1241], ["Mo", 0.3187, 0.0019, 0.0571], ["Te", 0.9826, 0.6674, 0.9921], ["Te", 0.985, 0.6695, 0.1238], ["Mo", 0.151, 0.1703, 0.057], ["Te", 0.8175, 0.835, 0.9913], ["Te", 0.8183, 0.8373, 0.1234], ["Mo", 0.3165, 0.5014, 0.0571], ["Te", 0.9836, 0.1705, 0.9911], ["Te", 0.9837, 0.1717, 0.1217], ["Mo", 0.485, 0.8362, 0.0579], ["Te", 0.1511, 0.5041, 0.9906], ["Te", 0.1513, 0.5022, 0.1236], ["Mo", 0.4838, 0.3368, 0.0573], ["Te", 0.1497, 0.0009, 0.992], ["Te", 0.152, 0.0026, 0.1222], ["Mo", 0.6514, 0.6694, 0.0577], ["Te", 0.3179, 0.3358, 0.9906], ["Te", 0.3162, 0.3352, 0.1234], ["Mo", 0.8177, 0.0029, 0.0569], ["Te", 0.4848, 0.6691, 0.9918], ["Te", 0.483, 0.6677, 0.1234], ["Mo", 0.6529, 0.17, 0.0579], ["Te", 0.3183, 0.8341, 0.9915], ["Te", 0.3178, 0.8358, 0.1235], ["Mo", 0.8169, 0.502, 0.0583], ["Te", 0.4869, 0.171, 0.9918], ["Te", 0.484, 0.1694, 0.1229], ["Mo", 0.9832, 0.8347, 0.0576], ["Te", 0.6521, 0.5032, 0.9916], ["Te", 0.6496, 0.5022, 0.1238], ["Mo", 0.9847, 0.3385, 0.0567], ["Te", 0.6509, 0.0026, 0.9914], ["Te", 0.6523, 0.0027, 0.1235], ["Ga", 0.9892, 0.1263, 0.8291], ["Ga", 0.4529, 0.3173, 0.6138], ["O", 0.9208, 0.1408, 0.7139], ["O", 0.8288, 0.4505, 0.6433], ["O", 0.6934, 0.1488, 0.3497], ["Ga", 0.1749, 0.3016, 0.441], ["O", 0.0022, 0.391, 0.7148], ["O", 0.059, 0.5286, 0.81], ["Si", 0.728, 0.4277, 0.8427], ["Ga", 0.7024, 0.0071, 0.3628], ["O", 0.1155, 0.2019, 0.385], ["Ga", 0.071, 0.2926, 0.7326], ["O", 0.0297, 0.228, 0.2815], ["O", 0.2916, 0.4056, 0.3353], ["O", 0.4127, 0.9932, 0.5804], ["Ga", 0.6984, 0.5378, 0.5307], ["Ga", 0.9896, 0.1982, 0.3456], ["O", 0.0086, 0.9371, 0.5567], ["Ga", 0.8019, 0.3187, 0.341], ["Ga", 0.7763, 0.8308, 0.7799], ["O", 0.6358, 0.9967, 0.4242], ["O", 0.7887, 0.2414, 0.4653], ["O", 0.6993, 0.5832, 0.6866], ["O", 0.4547, 0.4741, 0.6268], ["O", 0.9484, 0.9882, 0.7889], ["O", 0.9413, 0.1385, 0.5342], ["O", 0.4941, 0.8033, 0.7568], ["O", 0.8354, 0.0019, 0.6219], ["Ga", 0.1193, 0.6385, 0.6765], ["O", 0.4946, 0.1202, 0.4343], ["Ga", 0.2214, 0.709, 0.4173], ["O", 0.0023, 0.8961, 0.3625], ["Ga", 0.1805, 0.0558, 0.5721], ["O", 0.0958, 0.1162, 0.8801], ["Ga", 0.2296, 0.6373, 0.7918], ["Si", 0.3344, 0.3, 0.5147], ["O", 0.5124, 0.6338, 0.3566], ["Ga", 0.4687, 0.8945, 0.8026], ["Ga", 0.405, 0.7392, 0.7003], ["O", 0.9004, 0.0599, 0.4477], ["O", 0.7064, 0.3385, 0.3896], ["O", 0.5367, 0.918, 0.8681], ["O", 0.2592, 0.0867, 0.3945], ["Ga", 0.6362, 0.6963, 0.6766], ["O", 0.686, 0.1526, 0.6758], ["Ga", 0.7064, 0.888, 0.5801], ["O", 0.808, 0.2807, 0.7635], ["Ga", 0.8458, 0.3947, 0.5002], ["Ga", 0.9387, 0.768, 0.543], ["O", 0.3572, 0.439, 0.5295], ["Ga", 0.1886, 0.1642, 0.6726], ["O", 0.2959, 0.8143, 0.8084], ["O", 0.0057, 0.4594, 0.5352], ["O", 0.5829, 0.9083, 0.5553], ["O", 0.1159, 0.8777, 0.7321], ["Ga", 0.1307, 0.6272, 0.5341], ["O", 0.2372, 0.6452, 0.722], ["O", 0.0345, 0.7026, 0.5169], ["O", 0.7433, 0.8471, 0.7115], ["Ga", 0.9066, 0.9482, 0.4018], ["Ga", 0.1941, 0.8483, 0.8518], ["O", 0.356, 0.656, 0.2841], ["O", 0.0518, 0.3378, 0.4574], ["O", 0.9823, 0.6007, 0.7216], ["Ga", 0.7182, 0.4762, 0.418], ["O", 0.0896, 0.5676, 0.6172], ["O", 0.2052, 0.0054, 0.6371], ["Ga", 0.6896, 0.3366, 0.6044], ["O", 0.9374, 0.2741, 0.6284], ["O", 0.6253, 0.6479, 0.7791], ["Ga", 0.0294, 0.4411, 0.4145], ["Ga", 0.9406, 0.7334, 0.3405], ["O", 0.3954, 0.4323, 0.755], ["O", 0.6202, 0.4583, 0.86], ["O", 0.5117, 0.7272, 0.4664], ["O", 0.7427, 0.8092, 0.4145], ["Ga", 0.1294, 0.9389, 0.413], ["O", 0.2335, 0.9807, 0.5235], ["Ga", 0.4854, 0.578, 0.5741], ["O", 0.7035, 0.8659, 0.829], ["O", 0.5747, 0.2198, 0.7433], ["Si", 0.1482, 0.2268, 0.2541], ["O", 0.7249, 0.4424, 0.4849], ["O", 0.1215, 0.7839, 0.4221], ["Ga", 0.9469, 0.9973, 0.5046], ["O", 0.6632, 0.2753, 0.8361], ["O", 0.2388, 0.3688, 0.2339], ["O", 0.4362, 0.3069, 0.4765], ["O", 0.9445, 0.506, 0.4474], ["Ga", 0.0133, 0.5996, 0.8638], ["O", 0.334, 0.2223, 0.565], ["Ga", 0.4931, 0.866, 0.4501], ["O", 0.1899, 0.3271, 0.6868], ["O", 0.8498, 0.4874, 0.8777], ["Si", 0.0933, 0.8838, 0.6703], ["Ga", 0.9718, 0.1593, 0.5994], ["O", 0.0947, 0.1259, 0.2076], ["Ga", 0.3561, 0.5788, 0.4879], ["O", 0.8596, 0.0298, 0.3513], ["O", 0.552, 0.242, 0.6433], ["O", 0.944, 0.3134, 0.3675], ["O", 0.1095, 0.4844, 0.2743], ["Ga", 0.3406, 0.9299, 0.6406], ["O", 0.381, 0.6394, 0.5561], ["O", 0.3511, 0.2692, 0.8434], ["Ga", 0.4131, 0.2023, 0.4251], ["O", 0.8584, 0.6309, 0.3954], ["O", 0.2625, 0.778, 0.5585], ["Ga", 0.2502, 0.1121, 0.8642], ["O", 0.7885, 0.315, 0.5624], ["O", 0.8293, 0.694, 0.488], ["O", 0.7758, 0.702, 0.3163], ["O", 0.0074, 0.933, 0.4545], ["O", 0.6206, 0.7304, 0.6129], ["O", 0.0473, 0.7117, 0.3038], ["Ga", 0.8509, 0.2375, 0.6903], ["Ga", 0.9335, 0.453, 0.7605], ["O", 0.5872, 0.8772, 0.3224], ["Ga", 0.2821, 0.2912, 0.7877], ["O", 0.0354, 0.9942, 0.6887], ["O", 0.778, 0.4854, 0.7859], ["O", 0.0305, 0.7329, 0.8251], ["O", 0.863, 0.1403, 0.8561], ["Ga", 0.9021, 0.1921, 0.4772], ["O", 0.3077, 0.006, 0.8898], ["Ga", 0.424, 0.4675, 0.3824], ["O", 0.6039, 0.5292, 0.4078], ["O", 0.384, 0.7848, 0.393], ["O", 0.4324, 0.0224, 0.6924], ["O", 0.1782, 0.8068, 0.6599], ["Ga", 0.6516, 0.1707, 0.4191], ["O", 0.4026, 0.8093, 0.6435], ["O", 0.78, 0.8735, 0.5226], ["O", 0.8177, 0.6339, 0.5801], ["O", 0.6174, 0.0604, 0.7962], ["Ga", 0.0965, 0.9998, 0.7657], ["Ga", 0.6745, 0.6762, 0.3726], ["O", 0.2095, 0.1627, 0.2879], ["Si", 0.5583, 0.1557, 0.6884], ["Ga", 0.2669, 0.4858, 0.283], ["O", 0.3621, 0.2682, 0.6711], ["Ga", 0.8801, 0.9855, 0.685], ["O", 0.4158, 0.3108, 0.3748], ["O", 0.1712, 0.9794, 0.8225], ["O", 0.1495, 0.7167, 0.8977], ["Ga", 0.9591, 0.6705, 0.4532], ["O", 0.3861, 0.8995, 0.4842], ["Ga", 0.2561, 0.2157, 0.3491], ["O", 0.8711, 0.4481, 0.3007], ["Ga", 0.7107, 0.011, 0.8422], ["Ga", 0.998, 0.7298, 0.7613], ["Ga", 0.6787, 0.7464, 0.4795], ["Ga", 0.3667, 0.424, 0.6865], ["O", 0.5987, 0.6079, 0.5223], ["Ga", 0.4612, 0.6063, 0.7742], ["Si", 0.6643, 0.2096, 0.7844], ["Ga", 0.7168, 0.5796, 0.7551], ["O", 0.6014, 0.4049, 0.5761], ["O", 0.1142, 0.2732, 0.7962], ["O", 0.2227, 0.6207, 0.4747], ["O", 0.3374, 0.5903, 0.8141], ["Si", 0.3239, 0.9234, 0.5324], ["O", 0.4648, 0.6228, 0.6996], ["Ga", 0.0384, 0.5618, 0.3114], ["Ga", 0.9482, 0.4176, 0.6001], ["Ga", 0.4274, 0.7997, 0.5765], ["O", 0.8557, 0.7385, 0.7637], ["O", 0.1173, 0.1556, 0.6095], ["O", 0.1927, 0.2145, 0.4918], ["O", 0.2137, 0.1555, 0.7449], ["Ga", 0.4353, 0.7253, 0.3397], ["O", 0.1276, 0.5744, 0.3732], ["O", 0.317, 0.463, 0.434], ["O", 0.9561, 0.7716, 0.6537], ["Ga", 0.8365, 0.6062, 0.6452], ["H", 0.7383, 0.6303, 0.2945], ["H", 0.0453, 0.3974, 0.2684], ["H", 0.0848, 0.0475, 0.2195], ["H", 0.6134, 0.8754, 0.2892], ["H", 0.3583, 0.0163, 0.9185], ["H", 0.5247, 0.839, 0.8809], ["H", 0.1074, 0.1761, 0.9056], ["H", 0.5324, 0.3934, 0.8549]]}, "structure_after_r2scan": {"lattice_angstrom": [[12.271, 0.0, 0.0], [-6.135, 10.627, 0.0], [0.0, 0.0, 27.223]], "sites_fractional": [["Mo", 0.2299, 0.7606, 0.0551], ["Te", 0.8991, 0.4309, 0.9888], ["Te", 0.8974, 0.4293, 0.1206], ["Mo", 0.3984, 0.0962, 0.0536], ["Te", 0.0627, 0.7636, 0.9898], ["Te", 0.0629, 0.7632, 0.1205], ["Mo", 0.233, 0.265, 0.0548], ["Te", 0.896, 0.9285, 0.9881], ["Te", 0.8955, 0.9284, 0.1202], ["Mo", 0.395, 0.5948, 0.055], ["Te", 0.0642, 0.2642, 0.9894], ["Te", 0.064, 0.2653, 0.1196], ["Mo", 0.567, 0.9312, 0.0548], ["Te", 0.2316, 0.5975, 0.9877], ["Te", 0.2305, 0.5959, 0.1221], ["Mo", 0.5642, 0.431, 0.054], ["Te", 0.2316, 0.0992, 0.9887], ["Te", 0.2339, 0.0976, 0.12], ["Mo", 0.7311, 0.7606, 0.0542], ["Te", 0.3976, 0.4311, 0.988], ["Te", 0.3983, 0.43, 0.1212], ["Mo", 0.8954, 0.0951, 0.0543], ["Te", 0.5636, 0.7615, 0.9891], ["Te", 0.5646, 0.7622, 0.1203], ["Mo", 0.7323, 0.2619, 0.054], ["Te", 0.3983, 0.9259, 0.9903], ["Te", 0.3981, 0.9299, 0.1205], ["Mo", 0.8945, 0.595, 0.0548], ["Te", 0.5659, 0.264, 0.9879], ["Te", 0.5649, 0.263, 0.1195], ["Mo", 0.0639, 0.9321, 0.0546], ["Te", 0.7306, 0.5953, 0.9873], ["Te", 0.7292, 0.5949, 0.121], ["Mo", 0.0663, 0.4335, 0.0544], ["Te", 0.7308, 0.0954, 0.9874], ["Te", 0.7318, 0.097, 0.1212], ["Ga", 0.9728, 0.1084, 0.8296], ["Ga", 0.4371, 0.2986, 0.6143], ["O", 0.907, 0.1234, 0.7135], ["O", 0.8133, 0.4316, 0.6432], ["O", 0.6778, 0.1264, 0.35], ["Ga", 0.1596, 0.283, 0.4418], ["O", 0.9876, 0.3727, 0.7144], ["O", 0.0431, 0.508, 0.8089], ["Si", 0.7122, 0.4092, 0.8418], ["Ga", 0.6871, 0.9848, 0.3639], ["O", 0.1003, 0.1846, 0.3857], ["Ga", 0.0568, 0.2751, 0.7332], ["O", 0.0114, 0.2125, 0.2827], ["O", 0.2776, 0.388, 0.3361], ["O", 0.3974, 0.977, 0.5819], ["Ga", 0.6846, 0.5211, 0.5311], ["Ga", 0.9735, 0.1799, 0.3465], ["O", 0.9932, 0.9184, 0.5581], ["Ga", 0.7848, 0.2977, 0.3422], ["Ga", 0.7625, 0.8129, 0.7804], ["O", 0.6209, 0.9768, 0.4253], ["O", 0.7726, 0.2211, 0.466], ["O", 0.6834, 0.5644, 0.6868], ["O", 0.4385, 0.4546, 0.6276], ["O", 0.9325, 0.9712, 0.7881], ["O", 0.9276, 0.1208, 0.5351], ["O", 0.4807, 0.7859, 0.7569], ["O", 0.8203, 0.9838, 0.6227], ["Ga", 0.1048, 0.6199, 0.6765], ["O", 0.4765, 0.0969, 0.4315], ["Ga", 0.2057, 0.6896, 0.4187], ["O", 0.9875, 0.8775, 0.3641], ["Ga", 0.1652, 0.0372, 0.5734], ["O", 0.0765, 0.1012, 0.8809], ["Ga", 0.2135, 0.6197, 0.7923], ["Si", 0.3201, 0.2794, 0.5148], ["O", 0.4948, 0.6164, 0.3598], ["Ga", 0.4534, 0.8767, 0.8023], ["Ga", 0.3898, 0.7203, 0.7013], ["O", 0.8869, 0.042, 0.4488], ["O", 0.6897, 0.3177, 0.3908], ["O", 0.521, 0.8997, 0.8678], ["O", 0.2417, 0.0687, 0.3946], ["Ga", 0.6204, 0.6774, 0.6776], ["O", 0.6713, 0.1345, 0.6756], ["Ga", 0.6912, 0.8699, 0.5813], ["O", 0.7929, 0.2618, 0.7629], ["Ga", 0.8285, 0.3748, 0.5005], ["Ga", 0.9244, 0.7498, 0.5441], ["O", 0.3449, 0.4191, 0.5298], ["Ga", 0.1736, 0.1453, 0.6738], ["O", 0.2808, 0.7974, 0.8063], ["O", 0.9889, 0.4405, 0.5353], ["O", 0.566, 0.8886, 0.5569], ["O", 0.0995, 0.8607, 0.7332], ["Ga", 0.1149, 0.6084, 0.5363], ["O", 0.2216, 0.6254, 0.7221], ["O", 0.0198, 0.6837, 0.5181], ["O", 0.7285, 0.8281, 0.7119], ["Ga", 0.8921, 0.9296, 0.4031], ["Ga", 0.1807, 0.83, 0.8516], ["O", 0.3368, 0.6381, 0.2866], ["O", 0.0373, 0.3201, 0.4586], ["O", 0.9666, 0.5821, 0.721], ["Ga", 0.704, 0.4581, 0.4182], ["O", 0.0743, 0.5494, 0.6168], ["O", 0.1911, 0.9868, 0.6381], ["Ga", 0.6732, 0.3181, 0.6045], ["O", 0.922, 0.2558, 0.6284], ["O", 0.6095, 0.6293, 0.7788], ["Ga", 0.0134, 0.4221, 0.4155], ["Ga", 0.925, 0.7154, 0.3413], ["O", 0.3791, 0.4109, 0.7564], ["O", 0.6041, 0.4405, 0.8581], ["O", 0.495, 0.7093, 0.4681], ["O", 0.7271, 0.7917, 0.4161], ["Ga", 0.1146, 0.9207, 0.4141], ["O", 0.2169, 0.9612, 0.5249], ["Ga", 0.4702, 0.5578, 0.5747], ["O", 0.6896, 0.848, 0.8293], ["O", 0.5606, 0.2024, 0.7431], ["Si", 0.1272, 0.2088, 0.2537], ["O", 0.7089, 0.4241, 0.4853], ["O", 0.1067, 0.7653, 0.4234], ["Ga", 0.9324, 0.979, 0.5057], ["O", 0.6485, 0.2568, 0.8356], ["O", 0.2227, 0.3514, 0.2353], ["O", 0.4206, 0.2842, 0.4764], ["O", 0.9274, 0.4869, 0.4477], ["Ga", 0.9994, 0.5794, 0.8632], ["O", 0.3195, 0.2027, 0.5654], ["Ga", 0.4771, 0.8482, 0.4517], ["O", 0.1754, 0.3085, 0.6873], ["O", 0.835, 0.4707, 0.876], ["Si", 0.0766, 0.8665, 0.6714], ["Ga", 0.9574, 0.1409, 0.6002], ["O", 0.0685, 0.1112, 0.2066], ["Ga", 0.3403, 0.5597, 0.4888], ["O", 0.8456, 0.0116, 0.3531], ["O", 0.5364, 0.2239, 0.6436], ["O", 0.9265, 0.2931, 0.3696], ["O", 0.0929, 0.4662, 0.2754], ["Ga", 0.3236, 0.9113, 0.6417], ["O", 0.3643, 0.6182, 0.5572], ["O", 0.333, 0.2444, 0.8453], ["Ga", 0.3969, 0.1818, 0.4239], ["O", 0.8432, 0.6137, 0.3961], ["O", 0.2486, 0.7603, 0.5596], ["Ga", 0.2311, 0.0906, 0.8708], ["O", 0.7711, 0.2954, 0.5626], ["O", 0.815, 0.6755, 0.4892], ["O", 0.7622, 0.6907, 0.3191], ["O", 0.9925, 0.9134, 0.4561], ["O", 0.6049, 0.7118, 0.6138], ["O", 0.0337, 0.6941, 0.3059], ["Ga", 0.8361, 0.2191, 0.6905], ["Ga", 0.918, 0.4342, 0.76], ["O", 0.5817, 0.8495, 0.3227], ["Ga", 0.267, 0.2688, 0.7897], ["O", 0.0204, 0.9759, 0.6881], ["O", 0.7621, 0.4655, 0.7846], ["O", 0.0164, 0.7134, 0.8249], ["O", 0.8455, 0.1237, 0.8544], ["Ga", 0.888, 0.1741, 0.478], ["O", 0.3002, 0.9847, 0.8863], ["Ga", 0.4092, 0.4489, 0.3836], ["O", 0.5889, 0.5105, 0.4084], ["O", 0.3685, 0.7679, 0.3945], ["O", 0.4178, 0.004, 0.693], ["O", 0.161, 0.788, 0.6611], ["Ga", 0.6357, 0.1496, 0.4196], ["O", 0.3843, 0.7888, 0.6444], ["O", 0.7646, 0.8562, 0.5236], ["O", 0.8034, 0.615, 0.5809], ["O", 0.6021, 0.0415, 0.7956], ["Ga", 0.0829, 0.9816, 0.7688], ["Ga", 0.6572, 0.659, 0.3739], ["O", 0.1869, 0.1427, 0.2877], ["Si", 0.5435, 0.1374, 0.6885], ["Ga", 0.2501, 0.4676, 0.2839], ["O", 0.3471, 0.2489, 0.6718], ["Ga", 0.8655, 0.967, 0.6859], ["O", 0.4002, 0.2921, 0.3746], ["O", 0.148, 0.9601, 0.8268], ["O", 0.1421, 0.6927, 0.894], ["Ga", 0.9441, 0.6521, 0.4541], ["O", 0.3721, 0.8839, 0.4856], ["Ga", 0.2399, 0.2002, 0.3481], ["O", 0.8558, 0.4301, 0.3037], ["Ga", 0.6941, 0.9917, 0.8429], ["Ga", 0.9827, 0.7106, 0.7613], ["Ga", 0.6619, 0.73, 0.4806], ["Ga", 0.3518, 0.4046, 0.6877], ["O", 0.5845, 0.591, 0.5231], ["Ga", 0.4448, 0.585, 0.7751], ["Si", 0.6494, 0.1906, 0.7843], ["Ga", 0.7007, 0.5605, 0.7554], ["O", 0.5858, 0.3878, 0.5765], ["O", 0.0995, 0.2538, 0.7962], ["O", 0.2075, 0.6023, 0.4763], ["O", 0.3217, 0.5728, 0.8141], ["Si", 0.3093, 0.9062, 0.534], ["O", 0.4488, 0.6026, 0.7005], ["Ga", 0.0232, 0.5435, 0.3128], ["Ga", 0.9315, 0.3981, 0.6001], ["Ga", 0.4108, 0.7784, 0.5778], ["O", 0.8399, 0.7188, 0.7643], ["O", 0.1034, 0.1379, 0.6103], ["O", 0.1777, 0.1955, 0.4922], ["O", 0.1994, 0.135, 0.7457], ["Ga", 0.4202, 0.7081, 0.3412], ["O", 0.1127, 0.5555, 0.3747], ["O", 0.3019, 0.4442, 0.4351], ["O", 0.9395, 0.7535, 0.6547], ["Ga", 0.8214, 0.5878, 0.6461], ["H", 0.7234, 0.6512, 0.2884], ["H", 0.0289, 0.3795, 0.2686], ["H", 0.0648, 0.0332, 0.2151], ["H", 0.5796, 0.8779, 0.2897], ["H", 0.3418, 0.9821, 0.9163], ["H", 0.5058, 0.8219, 0.8831], ["H", 0.0828, 0.159, 0.9067], ["H", 0.5164, 0.373, 0.8554]]}, "definitions": "The barrier for holes is the channel's valence edge less the insulator's, and that for electrons is the insulator's conduction edge less the channel's. By our own rule, the glass's valence edge passes over one filled level for every 20 anions, which in oxides usually puts it 0.2 to 0.7 eV under the highest, and with nitrogen can put it further. Its conduction edge passes over up to as many empty levels that are spread over fewer than ten atoms.", "run_times": ["r²SCAN and HSE06 on the channel in our DFT code, 2 runs (3 to 12 atoms): 17 to 235 s each on 16 vCPUs (AMD EPYC, Intel Xeon).", "melt, quench and vibrations of the glass with PET-MAD, 6 runs (125 atoms): 2,671 to 3,158 s each on 4 vCPUs (AMD EPYC).", "r²SCAN relaxation of the glass in our DFT code, 6 runs (125 atoms): 157 to 601 s each on 16 vCPUs (AMD EPYC, Intel Xeon).", "levels of the glass in our DFT code, once with HSE06 and twice with dielectric-dependent PBE0, 6 runs (125 atoms): 372 to 672 s each on 16 vCPUs (AMD EPYC).", "melt and quench of the film with PET-MAD, 16 runs (183 atoms): 2,686 to 5,617 s each on 4 vCPUs (AMD EPYC).", "relaxation of the sheet on the film with PET-MAD and D3, 16 runs (219 atoms): 542 to 863 s each on 4 vCPUs (AMD EPYC).", "r²SCAN+rVV10 relaxation of the stack in our DFT code, 16 runs (219 atoms): 113 to 386 s each on 16 vCPUs (AMD EPYC, Intel Xeon)."]}